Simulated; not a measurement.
{"formula": "NiPdAu", "space_group": "P4/nmm", "property": "Bader charges", "method": {"name": "r²SCAN, with Bader's analysis of the density", "program": "our DFT code", "known_error": "In our tests on over 100 crystals, our DFT code's and VASP's mean charges of an element differed by 0.01 e in the median, and by about 0.3 e at most, in perchlorates, where our DFT code's match a calculation with all the electrons."}, "notes": ["A Bader charge is not an oxidation state: in a salt it's usually smaller, and in an alloy it also counts how the atoms share the space.", "Our own script averages the atoms' charges, and gives any maximum of the density on a bond between two like atoms of a non-metal or metalloid to those atoms.", "Electrons between the atoms, as in an electride, count as an atom's unless the density has a maximum there.", "The values leave out spin–orbit coupling.", "The remaining notes are on the crystal's structure and ground state.", "r²SCAN can give a metal moments that are too large, or that the real one lacks, and can choose the wrong order."], "caution": "The crystal's structure or ground state is in some doubt; see the notes after the results.", "structure": {"origin_choice": 2, "cell": {"a": 2.8, "c": 11.014}, "sites": [["Ni", "2c", 0.25, 0.25, 0.061], ["Pd", "2c", 0.25, 0.25, 0.7877], ["Au", "2c", 0.25, 0.25, 0.4001]], "relaxed_in": "r²SCAN", "starting_structure": "a calculated one from the Alexandria database"}, "values": {"mean_charges_e": {"Ni": 0.17, "Pd": -0.12, "Au": -0.05}, "mean_basin_volumes_Å3": {"Ni": 10.8, "Pd": 15.2, "Au": 17.2}}, "ground_state": {"method": "r²SCAN", "program": "our DFT code", "energy_above_hull_meV_per_atom": 61, "magnetic_order": "ferromagnetic", "kind_of_order_is_decided_in_this_method": false}, "notes_on_the_results": {"notes": ["The remaining notes are on the crystal's structure and ground state.", "The magnetic order is undecided, since the lowest states are too close to rank with confidence."]}, "run_times": {"this_property": ["Our DFT code, r²SCAN single point with Bader charges (6 atoms, 1,296 k-points, spin-polarised): 1.7 min on 4 vCPUs (Intel Xeon)."]}}